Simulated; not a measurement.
{"formula": "Co3O4", "space_group": "Fd-3m", "property": "the electronic and static permittivities, Born charges and optical vibrations at Γ", "method": {"name": "the dielectric response, starting from the crystal as relaxed in r²SCAN0", "program": "our DFT code", "run_in": "r²SCAN, with HSE06's ε∞", "as_run": ["A magnet's response isn't set up here in r²SCAN0, so the crystal was relaxed again in r²SCAN. Its cell is then 0.4% larger, and its gap on the k-mesh is 1.30 eV."], "in_general": "Perturbation theory gives the electronic permittivity and, except in most magnets, the Born charges. Where it can't take the ground state's functional, another stands in. Harmonic vibrations give the ions' part. Against measurements, r²SCAN's electronic permittivity was typically 5% off (HSE06's 2%), at worst 31% high or 66% low, and the top frequency 3%. Across 120 crystals, r²SCAN's static permittivity was typically 4% off below 20, and 21% above. Our DFT code gives the electrons' response and force constants. A repeat uses VASP. Our own scripts take slopes where runs give only forces or Berry phases, impose symmetry and sum rules, find the modes, and apply Gonze and Lee's formulas.", "caveats": ["Our DFT code calculated the vibrations at Γ and the Born charges in r²SCAN, from the forces and the Berry phases with atoms moved, for the relaxed crystal, in its magnetic order and averaged over that order's domains. Perturbation theory here doesn't take that functional with spin, so the electronic permittivity is HSE06's, on the same structure. In our tests HSE06's electronic permittivity was 5% below the measured one in MnO, and 7 to 25% below PBEsol+U's in four oxides."]}, "notes": ["A magnet's response isn't set up here in r²SCAN0, so the crystal was relaxed again in r²SCAN. Its cell is then 0.4% larger, and its gap on the k-mesh is 1.30 eV.", "Our DFT code calculated the vibrations at Γ and the Born charges in r²SCAN, from the forces and the Berry phases with atoms moved, for the relaxed crystal, in its magnetic order and averaged over that order's domains. Perturbation theory here doesn't take that functional with spin, so the electronic permittivity is HSE06's, on the same structure. In our tests HSE06's electronic permittivity was 5% below the measured one in MnO, and 7 to 25% below PBEsol+U's in four oxides."], "structure": {"origin_choice": 2, "cell": {"a": 8.033}, "sites": [["Co", "8a", 0.125, 0.125, 0.125], ["Co", "16d", 0.5, 0.5, 0.5], ["O", "32e", 0.2643, 0.2643, 0.2643]], "relaxed_in": "r²SCAN0", "starting_structure": "a measured one from the Crystallography Open Database"}, "values": {"electronic_permittivity": "5.93 (in HSE06, on the structure from r²SCAN)", "static_permittivity": 9.4, "refractive_index": "2.435 (in HSE06, on the structure from r²SCAN)", "birefringence": "0 (in HSE06, on the structure from r²SCAN)", "lowest_optical_vibration_at_Γ_in_cm⁻¹": "198 (in r²SCAN)", "highest_vibration_at_Γ_without_the_longitudinal_shift_in_cm⁻¹": "686 (in r²SCAN)", "highest_vibration_at_Γ_with_the_longitudinal_shift_in_cm⁻¹": 710}, "notes_on_the_results": {"notes": ["Electronic permittivity ε∞, with the ions held: 5.93. Well below the gap and above the vibrations, the mean gives a refractive index of 2.435.", "Born charges in e, as means over directions: Co1 +2.41, Co2 +2.53 (principal values +1.98, +1.98 and +3.63), O −1.87.", "Static permittivity, with the ions free and the cell held: 9.37. Of the 3.44 that the ions add to the mean, 2.18 comes from the vibration at 565 cm⁻¹ (kinetic energy 69% O and 31% Co), 0.76 from that at 224 cm⁻¹ (88% Co and 12% O) and 0.38 from that at 652 cm⁻¹ (86% O and 14% Co). The polar vibrations' mean frequency, weighted by what each adds and taken over inverse squares, is 381 cm⁻¹.", "Optical vibrations at Γ, without the longitudinal shift, in cm⁻¹: 198 (×3), 224* (×3), 241 (×3), 366 (×2), 394* (×3), 459 (×3), 477, 490 (×2), 524 (×3), 527 (×3), 530 (×2), 565* (×3), 617 (×3), 652* (×3), 677, 686. Those marked * are infrared-active. The lowest one's kinetic energy is 92% Co, and the highest one's 100% O. With the field that a long polar wave brings, the highest frequency in any direction is 710 cm⁻¹, and that vibration's kinetic energy is 75% O and 25% Co.", "For comparison, the crystal was relaxed again and calculated wholly in PBEsol, with a U of 3.32 eV on Co. Its volume there is the same. That gives a mean electronic permittivity of 8.13 and a static one of 11.1, with the lowest vibration at 197 cm⁻¹."]}, "run_times": {"this_calculation": ["Our DFT code, r²SCAN relaxation (28 atoms, 32 k-points, spin-polarised, 5 steps): 87 s on 16 vCPUs (Intel Xeon).", "Our DFT code, r²SCAN single point (28 atoms, 196 k-points, spin-polarised): 47 s on 16 vCPUs (AMD EPYC).", "Our DFT code, r²SCAN single point with band energies, 3 runs (28 atoms, 196 k-points, spin-polarised): from 35 s (bands at 62 k-points) to 76 s (bands at 48 k-points) on 16 vCPUs, summing to 2.8 min.", "Our DFT code, r²SCAN finite-difference Γ-point phonons with their ground state (28 atoms, 108 k-points, spin-polarised): 29 min on 16 vCPUs (AMD EPYC).", "Our DFT code, r²SCAN single point with Berry-phase polarisation, 12 runs (28 atoms, 7×7×7 k-mesh, spin-polarised): 2.7 to 13 min each on 16 vCPUs, summing to 1.9 h.", "Our DFT code, HSE06 single point (28 atoms, 32 k-points, spin-polarised): 5.3 min on 16 vCPUs (Intel Xeon).", "Our DFT code, HSE06 DFPT permittivity and Born charges with their ground state (28 atoms, 32 k-points, spin-polarised): 13 min on 32 vCPUs (Intel Xeon).", "Our DFT code, PBEsol+U single point, 2 runs (28 atoms, 32 k-points, spin-polarised): 14 to 20 s each on 4 vCPUs (AMD EPYC).", "Our DFT code, PBEsol+U single point (28 atoms, 196 k-points, spin-polarised): 25 s on 16 vCPUs (AMD EPYC).", "Our DFT code, PBEsol+U search for the lowest filling of the orbitals (28 atoms, 16 k-points, spin-polarised, light settings): 43 s on 4 vCPUs (AMD EPYC).", "Our DFT code, PBEsol+U relaxation (28 atoms, 32 k-points, spin-polarised, 4 steps): 53 s on 16 vCPUs (Intel Xeon).", "Our DFT code, PBEsol+U single point with band energies, 3 runs (28 atoms, 196 k-points, spin-polarised): from 24 s (bands at 48 k-points) to 43 s (bands at 19 k-points) on 16 vCPUs, summing to 98 s.", "Our DFT code, PBEsol+U DFPT Γ-point phonons, permittivity and Born charges with their ground state (28 atoms, 64 k-points, 128-point k-mesh for the field's response in a reduced basis, spin-polarised): 64 min on 16 vCPUs (Intel Xeon).", "Together these used 65 vCPU-hours."]}}